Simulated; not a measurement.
{"step": "WO2F* → WO2* + F*", "face": "tetragonal WSi₂(112)", "about": "Part of a network of reactions for the thermal atomic layer deposition of WSi2 on itself. The slab was cut from the crystal at rev-vdW-DF2's lattice (a = 3.226, c = 7.858 Å), and is 8.4 Å thick, with its lowest 57% of atoms held and Si outermost. In rev-vdW-DF2 it had the lowest surface energy of 19 endings of 9 low-index faces that aren't polar, each in its smallest cell, at chemical potentials midway between those of the film's equilibria with its two neighbouring solids. In rev-vdW-DF2's tests of this slab with Cl, CO and an adatom, a finer k-mesh than the energies' moved an energy of adsorption by up to 0.005 eV (0.3%), a wider cell (where the site was the same) by 0.04 eV (2.4%), and more held layers by 0.09 eV (5.5%), where the percentages are of those energies' mean size. Its outer atoms shift off their symmetric places, in patterns that lie within 0.02 eV a cell of one another. The film is taken to be this form of the crystal, though it may grow in another, or be amorphous.", "method": "Plane-wave PAW DFT in our DFT code. rev-vdW-DF2 made the structures and vibrations, from starts that learned potentials proposed, and r²SCAN+rVV10, optB88-vdW and RPBE are single points on those structures. optB88-vdW is close kin to rev-vdW-DF2, so their agreement shows little, and RPBE has no dispersion, so it binds large fragments too weakly. A star marks what is adsorbed. Each fragment is alone in its cell on a clean face, where a film that grows is crowded and rough. Energies are electronic, with no zero-point energy unless they say so. The slab is W24Si60, with its lowest 48 atoms held, in a cell of 1.24 nm² by 25 Å, with a dipole correction. Its k-mesh is 2×2 shifted for structures and 3×3 for energies, which are extrapolated from a Gaussian smearing of 0.2 eV. Each energy had a search for lower electronic states. rev-vdW-DF2's also tested for a magnet, and the other methods have spin only where it found one. Wavenumbers are with the slab held still, so by the reduced mass the stretch of a bond to one of its atoms is too low, by up to about half where that atom is much the lighter. Reactants and products are each at their lowest found, and apart, from runs that aren't among those timed here. Atoms count as bonded within 1.22 times the sum of their covalent radii plus 0.1 Å, and hollows of different stacking aren't told apart.", "search": "The learned potential PET-MAD began 18 scans and 40 guesses with the bonds half made, and refined the lowest, which it also tried at 24 other places. Another learned potential climbed from 32 copies of the lowest tops. DFT tried 3 of the lowest paths, and a lower one may exist. Moves between sites and conformers are taken to be faster than the step. One calculator jumped between all these structures, which is the likely cause of any warning on its trajectory's energy.", "known_errors": ["Against 15 barriers of small molecules on Ru, Rh, Ir and NiAl, derived from measurements (three are those of functionals that match molecular beams, one of them RPBE), the mean absolute error was 0.41 eV (46% of the mean size) in rev-vdW-DF2, 0.50 (55%) in r²SCAN+rVV10, 0.35 (39%) in optB88-vdW and 0.16 (18%) in RPBE. On average rev-vdW-DF2 put the 7 from the gas 0.56 eV (77%) too low, the 5 splittings on the surface 0.29 eV (31%) too low and the 3 recombinations 0.28 eV (22%) too high. In rev-vdW-DF2, 29 differences between them of over 0.2 eV (0.87 on average) were 58% off, and 86% had the right sign. So rev-vdW-DF2 missed our pass mark (0.2 eV and 25%, with differences under 50% off and 85% right in sign). RPBE met it. Trends between faces are barely tested. No measured case had a halogen, a precursor or a large ligand, or was on Mo or a silicide.", "In all 26 whole reactions that were checked against tabulated enthalpies (of metal halides, carbonyls and RuO₄), all four methods put the way from the gaseous precursor to the film too far uphill, by a mean 1.6 to 1.9 eV a molecule (47% to 57% of the mean size). Their spread doesn't show this error, and how it's shared among the steps is unknown.", "A random 162 steps were searched again on PET-MAD alone, about three times as hard and from another seed. In rev-vdW-DF2 its top was over 0.1 eV lower (about 14% of a typical barrier) in 24, and that much higher in 11. Only 10 of the lower ones were converged saddles that lead to the products, and those were at most 0.5 eV lower.", "As a test of the program alone, VASP made r²SCAN+rVV10 single points on the same structures for 1099 steps of smaller fragments without spin. Its barriers differed from our DFT code's by a mean 0.004 eV (0.6% of their mean size), and by at most 0.03."], "outcome": "The top is a saddle that was converged on DFT's forces, with a negative curvature along its mode. DFT relaxations from its two sides gave the structures before and after it. Those could stop at 0.05 eV/Å, so either may be a shelf and no true minimum.", "top_above_the_reactants_eV": {"rev-vdW-DF2": 0.51, "r²SCAN+rVV10": 0.62, "optB88-vdW": 0.4, "RPBE": 0.67, "range": "0.27 eV, 49% of their mean size (0.22 eV without RPBE)"}, "reaction_energy_eV": {"rev-vdW-DF2": -0.51, "r²SCAN+rVV10": -0.55, "optB88-vdW": -0.5, "RPBE": -0.52, "range": "0.05 eV, 10% of their mean size (0.05 eV without RPBE)", "signs": "agree"}, "rates": {"about": "By transition-state theory, at kT/h over the highest in free energy of the top and the two sides, with no tunnelling, diffusion or count of equivalent paths. Where two fragments meet, a constant is per site, and is to be multiplied by both coverages. The adsorbate's atoms vibrate harmonically on a rigid slab, with imaginary modes and those under 50 cm⁻¹ raised to that, which understates the entropy of what is loosely bound.", "°C": [200, 300, 400], "forward": {"rev-vdW-DF2_zero_point_change_to_the_top_eV": -0.01, "rev-vdW-DF2_prefactor_over_the_top_at_300_°C_per_s": "1.8e+12", "log10_rate_constant_per_s": {"rev-vdW-DF2": [7.0, 7.9, 8.5], "r²SCAN+rVV10": [5.7, 6.9, 7.7], "optB88-vdW": [8.1, 8.8, 9.3], "RPBE": [5.3, 6.5, 7.4], "range": [2.8, 2.3, 1.9], "range_without_RPBE": [2.4, 1.9, 1.6]}}, "backward": {"rev-vdW-DF2_zero_point_change_to_the_top_eV": 0.0, "rev-vdW-DF2_prefactor_over_the_top_at_300_°C_per_s": "1.6e+12", "log10_rate_constant_per_s": {"rev-vdW-DF2": [1.4, 3.3, 4.6], "r²SCAN+rVV10": [-0.3, 1.9, 3.5], "optB88-vdW": [2.6, 4.3, 5.4], "RPBE": [-0.4, 1.8, 3.3], "range": [3.0, 2.5, 2.1], "range_without_RPBE": [2.9, 2.4, 1.9]}}}, "in_rev-vdW-DF2": {"apart": {"WO2F*": "W to 5 Si and 2 W; O to 1 Si (×2)", "WO2*": "W to 5 Si and 2 W; O to 1 Si (×2)", "F*": "F to 1 Si"}, "along_the_path": {"before": {"eV_against_the_top_on_the_structures_mesh": -0.29, "parting_W1–F2_Å": 1.92, "bonded": "W to 3 Si and 1 W; O to 1 Si (×2)"}, "top": {"eV_against_the_top_on_the_structures_mesh": 0.0, "parting_W1–F2_Å": 2.04, "bonded": "W to 3 Si and 1 W; F to 1 Si; O to 1 Si (×2)"}, "after": {"eV_against_the_top_on_the_structures_mesh": -0.97, "parting_W1–F2_Å": 4.71, "bonded": "W to 3 Si and 1 W; F to 1 Si; O to 1 Si (×2)"}}, "at_the_top": {"bonds_to_the_slab_Å": {"W1–W(s)": [2.48], "W1–Si(s)": [2.52, 2.73, 2.78], "F2–Si(s)": [2.25], "O3–Si(s)": [1.66], "O4–Si(s)": [1.76]}, "own_bonds_Å": {"W1–F2": 2.04, "W1–O3": 2.0, "W1–O4": 1.87}, "bader_charge_e": -1.88, "bader_charges_e": {"W1": 1.48, "F2": -0.73, "O3": -1.36, "O4": -1.28}, "work_function_eV": {"clean": 4.63, "with_it": 4.87}, "d_band_centre_of_the_bonded_atoms_when_clean_eV": -0.31, "largest_move_of_a_slab_atom_Å": 0.71, "wavenumbers_cm-1": "40i 109 133 166 187 243 288 370 464 507 649 680", "structure_Å": "W1 0.00 0.00 1.15; F2 -1.92 0.45 1.69; O3 -0.76 -1.78 1.65; O4 1.67 0.61 1.72; W(s) 0.49 -0.56 -1.21; Si(s) -0.45 1.95 -0.38; Si(s) -0.83 -2.38 0.10; Si(s) 2.46 0.82 0.16; Si(s) -3.51 0.79 0.13"}}, "doubts": ["Some of these results are doubtful; see the notes after them."], "notes_on_the_results": {"doubts": ["WO2* moves distant atoms of the slab by up to 0.41 Å, so its energy may include a change of the face itself."]}, "run_times": ["a search for a fragment's poses with the learned potential PET-MAD (88 atoms): 566 s on 16 vCPUs (AMD EPYC).", "a search for a step's saddles with the learned potential PET-MAD (88 atoms): 1,770 s on 16 vCPUs (AMD EPYC).", "rev-vdW-DF2 search for a saddle and its ends in our DFT code, with the learned potential PET-MAD choosing the steps, 2 runs (88 atoms): 747 to 831 s each on 16 vCPUs (AMD EPYC).", "rev-vdW-DF2 relaxation of a slab in our DFT code (84 atoms): 26 s on 16 vCPUs (AMD EPYC).", "rev-vdW-DF2 single point on a slab in our DFT code, with a search for lower electronic states, 3 runs (84 to 88 atoms): 16 to 328 s each on 16 vCPUs (AMD EPYC).", "r²SCAN+rVV10 single point on a slab in our DFT code, with a search for lower electronic states, 2 runs (84 to 88 atoms): 82 to 190 s each on 16 vCPUs (AMD EPYC).", "optB88-vdW single point on a slab in our DFT code, with a search for lower electronic states, 2 runs (84 to 88 atoms): 29 to 66 s each on 16 vCPUs (AMD EPYC).", "RPBE single point on a slab in our DFT code, with a search for lower electronic states, 2 runs (84 to 88 atoms): 19 to 54 s each on 16 vCPUs (AMD EPYC).", "searches for saddles and their ends with a learned potential, and not DFT (88 atoms): 7 s on one shared H100.", "rev-vdW-DF2 force constants of an adsorbate by finite differences in our DFT code (88 atoms): 423 s on 16 vCPUs (AMD EPYC)."]}